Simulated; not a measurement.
{"formula": "GdVO4", "space_group": "I4_1/amd", "property": "the elastic constants, and the bulk, shear and Young's moduli", "method": {"name": "small strains, starting from the crystal as relaxed in PBE", "program": "our DFT code", "run_in": "PBE", "as_run": ["Our DFT code strained the relaxed crystal, in PBE."], "in_general": "The cell is strained slightly along each independent direction, its atoms are relaxed, and the elastic constants are read from the stresses, in the ground state's own method and magnetic order. The moduli are Hill's means for a dense polycrystal at 0 K. They say how a perfect crystal gives at first, and nothing of when it yields or breaks. Our DFT code, VASP or ABINIT gives the forces and stresses, and our own scripts fit the constants to them. Outside our DFT code they also relax the atoms, and they correct VASP's stress for its cutoff."}, "notes": ["Our DFT code strained the relaxed crystal, in PBE."], "caution": "Some of these results are doubtful; see the notes after them.", "structure": {"origin_choice": 2, "cell": {"a": 7.278, "c": 6.37}, "sites": [["Gd", "4a", 0, 0.75, 0.125], ["V", "4b", 0, 0.25, 0.375], ["O", "16h", 0, 0.0678, 0.203]], "relaxed_in": "PBE", "starting_structure": "a measured one from the Crystallography Open Database"}, "values": {"bulk_modulus_in_GPa": 119, "shear_modulus_in_GPa": 45, "Young's_modulus_in_GPa": 119}, "notes_on_the_results": {"notes": ["Elastic constants in GPa (atoms relaxed under strains of about 1%, x along a and y in the plane of a and b): C₁₁ = 209, C₁₂ = 40.5, C₁₃ = 78.5, C₃₃ = 283, C₄₄ = 41.7, C₆₆ = 15.2.", "A polycrystal, by Hill's mean: bulk modulus 119 GPa, shear modulus 44.8 GPa, Young's modulus 119 GPa, Poisson's ratio 0.33. The crystal is so anisotropic that the mean is only a rough guide, since Reuss's and Voigt's bounds put the shear modulus between 36.2 and 53.3 GPa."]}, "run_times": {"this_calculation": ["Our DFT code, PBE relaxation in a fixed cell for the elastic constants, 4 runs (12 atoms, 5×5×5 k-mesh, spin-polarised): from 16 s to 45 s (both of those: 5 steps) on 16 vCPUs, summing to 1.7 min.", "Our DFT code, PBE relaxation in a fixed cell for the elastic constants (12 atoms, 5×5×5 k-mesh, spin-polarised, 1 step): 14 s on 4 vCPUs (AMD EPYC).", "Together these used 28 vCPU-minutes."]}}